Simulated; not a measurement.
{"formula": "Sr2Mg3H10", "space_group": "C2/m", "property": "Seebeck coefficient against doping and temperature", "of": {"carriers": "holes"}, "method": {"name": "Boltzmann equation at a constant relaxation time, on r²SCAN's bands with spin–orbit coupling", "program": "The DFT code and BoltzTraP2 26.3.1", "known_error": "In our only tests with gaps over 1 eV in r²SCAN, on three oxides and TiCoSb, whose gaps reach 2.2 eV, it fell short of all 14 measured coefficients, typically by a third. Our checks add no k-points between the lines that a note describes, so a value can occasionally be off by several times what they show, above all where many bands cross near an edge, as in a supercell."}, "notes": ["Each mass is that of one parabolic band with as many holes and the same conductivity or Seebeck coefficient.", "The values without an axis are for grains of all orientations side by side. In so low a symmetry the axes are the conductivity's principal ones, which are found anew at each doping and temperature.", "While one sign of carrier conducts, the coefficient depends on how the relaxation time changes with energy, and not on its length. The second set of values has scattering in proportion to the density of states, which in doped crystals missed measurements by more, nearly always falling short, and sometimes had the wrong sign.", "The highest power factor is sought among the dopings of 10¹⁷ to 10²¹ per cm³ that give the coefficient the carriers' own sign, and leave the Fermi level within 0.5 eV of the gap.", "Doping only moves the Fermi level in the static crystal's bands, which is crude at 10²¹ per cm³. Phonon drag and polarons are left out, and whether the crystal can be so doped or so heated isn't calculated.", "The remaining notes are on the crystal's structure and ground state.", "The gap in r²SCAN is typically 20 to 30% too narrow, by our tests."], "structure": {"cell": {"a": 17.508, "b": 5.68, "c": 7.419, "beta": 111.31}, "sites": [["Sr", "4i", 0.1161, 0, 0.7211], ["Sr", "4i", 0.2196, 0, 0.3145], ["Mg", "4g", 0, 0.2428, 0], ["Mg", "4i", 0.3251, 0, 0.9805], ["Mg", "4i", 0.4247, 0, 0.5515], ["H", "4e", 0.25, 0.25, 0], ["H", "4h", 0, 0.2695, 0.5], ["H", "4i", 0.0157, 0, 0.1886], ["H", "4i", 0.262, 0, 0.7124], ["H", "4i", 0.3645, 0, 0.2574], ["H", "4i", 0.4791, 0, 0.8224], ["H", "8j", 0.1134, 0.2291, 0.0277], ["H", "8j", 0.1534, 0.2561, 0.4825]], "relaxed_in": "r²SCAN", "starting_structure": "a calculated one from the Materials Project"}, "values": {"net_doping_per_cm3": [1e+18, 1e+19, 1e+20, 1e+21], "seebeck_coefficient_microvolt_per_K": {"300 K": [595, 398, 212, 67], "600 K": [689, 491, 295, 116], "900 K": [733, 535, 337, 147]}, "seebeck_coefficient_with_scattering_by_density_of_states_microvolt_per_K": {"300 K": [526, 329, 146, 55], "600 K": [637, 440, 249, 109], "900 K": [703, 505, 310, 140]}, "seebeck_coefficient_by_axis_microvolt_per_K": {"best conducting": {"300 K": [612, 415, 229, 83], "600 K": [708, 510, 314, 127], "900 K": [745, 546, 348, 151]}, "second": {"300 K": [581, 384, 196, 29], "600 K": [661, 463, 267, 91], "900 K": [713, 515, 319, 142]}, "third": {"300 K": [562, 364, 174, 21], "600 K": [638, 440, 243, 68], "900 K": [687, 489, 292, 116]}}, "conductivity_over_relaxation_time_1e18_per_ohm_m_s": {"300 K": [0.022, 0.22, 2.1, 16], "600 K": [0.018, 0.18, 1.8, 15], "900 K": [0.016, 0.16, 1.6, 14]}, "conductivity_over_relaxation_time_by_axis_1e18_per_ohm_m_s": {"best conducting": {"300 K": [0.036, 0.36, 3.6, 35], "600 K": [0.035, 0.35, 3.5, 34], "900 K": [0.034, 0.34, 3.3, 32]}, "second": {"300 K": [0.02, 0.2, 1.9, 11], "600 K": [0.014, 0.14, 1.4, 9.2], "900 K": [0.011, 0.11, 1.1, 8.7]}, "third": {"300 K": [0.0093, 0.092, 0.82, 3.4], "600 K": [0.0054, 0.054, 0.5, 2.8], "900 K": [0.0038, 0.038, 0.36, 2.5]}}, "fermi_level_below_the_valence_band_top_eV": {"300 K": [-0.11, -0.05, 0.02, 0.13], "600 K": [-0.29, -0.17, -0.04, 0.12], "900 K": [-0.48, -0.3, -0.12, 0.1]}, "conductivity_mass_in_electron_masses": {"300 K": [1.3, 1.3, 1.3, 1.7], "600 K": [1.5, 1.6, 1.6, 1.8], "900 K": [1.7, 1.7, 1.8, 1.9]}, "seebeck_mass_in_electron_masses": {"300 K": [2.2, 2.2, 2.3, 2.3], "600 K": [2.3, 2.3, 2.3, 2.2], "900 K": [2.1, 2.1, 2.1, 2.0]}, "highest_power_factor_over_relaxation_time_1e10_W_per_m_K2_s": {"300 K": 11, "600 K": 23, "900 K": 32}, "doping_at_that_power_factor_per_cm3": {"300 K": 3e+20, "600 K": 5e+20, "900 K": 7e+20}, "seebeck_coefficient_at_that_power_factor_microvolt_per_K": {"300 K": 134, "600 K": 167, "900 K": 174}, "gap_of_these_bands_eV": 3.44}, "ground_state": {"method": "r²SCAN", "program": "dft", "energy_above_hull_meV_per_atom": 1, "magnetic_order": "none"}, "notes_on_the_results": {"notes": ["The bands have a gap of 3.44 eV, against a gap of 3.44 eV without spin–orbit coupling.", "Within 0.3 eV of their top, the valence bands have maxima at a point near k = (0.99, 0.29, 0) (2 valleys) and at the zone-boundary point k = (0.5, 0.5, 0) (one valley, 0.21 eV lower). Here k is in the reciprocal axes of the conventional cell. Valleys with a barrier of under 15 meV between them count as one. Where two bands cross, the interpolation can make the crossing look like a valley.", "The sums count the calculated bands' states within 1.2 eV of the band edges, with BoltzTraP2's limit on the Fermi function's argument (fd._FD_XMAX) set to 60. For the second set, our script finds the mean squared velocity at each energy in bins of 0.005 meV, on up to eight randomly shifted k-meshes.", "BoltzTraP2 interpolated the bands from 711 k-points that symmetry leaves distinct, and misses further points near the edges by about 1 meV. The crystal's lattice planes lie up to 8.2 Å apart, so each k-point near a band edge was put on a line of 16 across the zone, at right angles to those planes. As a check, the sums were repeated with lines of half as many, and with a Fourier series that is smoother from one line to the next, each time with other random shifts. That changes the given tables of Seebeck coefficients and conductivities by 1% or less, with a coefficient's size taken as at least 86 μV/K and at most 500."]}, "run_times": {"this_property": ["r²SCAN+SOC single point with band energies, 3 runs (30 atoms, 36 k-points): from 23 s (bands at 36 k-points) to 53 s (bands at 124 k-points) on 16 vCPUs (AMD EPYC), summing to 2.0 min.", "r²SCAN+SOC single point with band energies, 2 runs (30 atoms, 36 k-points, bands at 193 k-points): 60 s to 2.0 min each on 16 vCPUs (Intel Xeon).", "BoltzTraP2, band interpolation and Boltzmann transport, 3 runs (30 atoms, 10 bands): from 18 s to 21 s (both of those: 711 irreducible k-points) on 4 vCPUs (Intel Xeon), summing to 60 s.", "BoltzTraP2, band interpolation and search for valleys (30 atoms, 10 bands, 331 irreducible k-points): 3 s on 4 vCPUs (Intel Xeon).", "Together these used 85 vCPU-minutes."]}}